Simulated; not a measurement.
{"formula": "HfRh2P2", "space_group": "P-3m1", "property": "orbital make-up of the electronic states", "method": {"name": "r²SCAN, with Löwdin's projections of the states", "program": "our DFT code", "known_error": "In our tests on 61 crystals, our DFT code and VASP agreed within 0.05 eV on a centre and 1 point on a share nine times in ten, but another choice of orbitals often changes a share by 10 to 60% of itself, and typically moves a centre by 0.1 eV, or by 0.3 for an early metal's d and 0.7 for a metal's p."}, "notes": ["Our DFT code projects the states on free atoms' orbitals, made orthogonal by Löwdin's method, and our own script averages over energy, so counts and shares are approximate.", "A shell's centre is the mean energy of the middle 80% of its filled states, over all its element's atoms, and its marks are the means around their 10% and 90% points. Its count includes its share of the bonds, so a formally empty shell has one too.", "Energies are from the Fermi level, and states are counted down to −12 eV, or −17 for Hf 5d and P 3p. A shell may have gaps between its marks, so its centre is a mean and needn't be a level. Weight in a distant band can pull a mark far out, and the centre too.", "Densities of states are of both spins, and are converged to about 5%, except beside narrow peaks and in dips. Those at the Fermi level are averaged over about 0.1 eV, so beside a steep edge they take in its tail.", "The rest of the states lies in shells that aren't named, such as most elements' outer s, or in no orbital, as between the atoms. Most metals' empty p shells aren't projected on, so their neighbours' counts and shares take in part of that weight.", "These states are calculated without spin–orbit coupling, which would split Hf 5d."], "values": {"filled_shells": {"Hf 5d": {"electrons_per_atom": 3.2, "centre_eV": -3.36, "lower_mark_eV": null, "upper_mark_eV": -0.5}, "Rh 4d": {"electrons_per_atom": 8.2, "centre_eV": -3.48, "lower_mark_eV": -6.1, "upper_mark_eV": -1.1}, "P 3p": {"electrons_per_atom": 3.5, "centre_eV": -5.19, "lower_mark_eV": -6.9, "upper_mark_eV": -1.7}}, "states_at_the_fermi_level_per_eV_per_atom": 0.4, "mean_states_per_eV_per_atom_in_ranges_from_the_fermi_level": {"−1.5 to 0 eV": 0.54, "−0.3 to 0 eV": 0.53, "0 to 0.3 eV": 0.36, "0 to 1.5 eV": 0.47}, "shares_at_the_fermi_level_percent": {"Rh 4d": 46, "P 3p": 22, "Hf 5d": 22, "the rest": 10}, "states_at_the_fermi_level_per_eV_per_atom_of_its_element": {"Hf 5d": 0.43, "Rh 4d": 0.46, "P 3p": 0.22}}, "structure": {"cell": {"a": 3.85, "c": 6.046}, "sites": [["Hf", "1a", 0, 0, 0], ["Rh", "2d", "1/3", "2/3", 0.3523], ["P", "2d", "1/3", "2/3", 0.7484]], "relaxed_in": "r²SCAN", "starting_structure": "a calculated one from the Alexandria database"}, "ground_state": {"method": "r²SCAN", "program": "our DFT code", "energy_above_hull_meV_per_atom": 50, "magnetic_order": "none"}, "notes_on_the_results": {"notes": ["Part of Hf 5d lies far down, among the s bands, which pull its lower mark down to −9.1 eV, so that isn't given as a value.", "Within 1.5 eV of the Fermi level the density of states, per eV and atom and averaged over about 0.1 eV, is highest (0.73) at the lower end of that range. Within 1.5 eV of the Fermi level it is lowest (0.31) at the upper end of that range."]}, "run_times": {"this_property": ["Our DFT code, r²SCAN single point with density of states (5 atoms, 726 k-points, 4,400-point k-mesh for the density of states): 32 s on 4 vCPUs (AMD EPYC)."]}}